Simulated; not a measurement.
{"material": "Fm-3m Ir₂P(100) on Fddd TiSi₂(111)", "family": "joints between two conductors", "design": {"substrate": "TiSi2", "film": "Ir2P", "fit": 1}, "method": "One abrupt interface between two stoichiometric slabs in vacuum, at 0 K, with the film strained to the substrate. Indices are on the axes of each space group's standard setting. Each crystal was relaxed beforehand in r²SCAN+rVV10 in VASP. The learned potential PET-MAD ranked its faces and endings, and with D3 chose the arrangement, and but for magnetic metals and some other magnets set the film's thinning and inner displacements and each slab's far face, which DFT holds as they are. r²SCAN+rVV10 in our DFT code (PAW, 480 eV, dipole correction) relaxed up to 6 Å on each side of the interface, and the same atoms of each slab alone, for up to three pairs of endings. The values are those of the pair with the highest work of separation less the cost of its two cuts, which is the potential's less what the bare slabs gain in DFT.", "check_against_measurements": {"summary": "The works were compared with published values for 30 pairs. The 6 pairs of solid elements, whose values rest on estimated surface energies, were 0.27 J/m² off (root mean square), but the 24 of a metal on a carbide, nitride or boride, mostly measured as liquid drops and then raised by 28% (the median by which the solid metals' calculated surface energies exceed their liquids' measured surface tensions), were 1.3 J/m² too high on average, and their differences hardly beat predicting none (1.15 against 1.26 J/m²). The work functions of 41 faces, nearly all of elements, were 0.31 eV off, and 0.11 eV too low on average. Works between other compounds, and the distance, are unchecked. About a fifth of the library was added after this comparison: most of its magnets, ordered alloys and semimetals, every crystal of over 24 atoms, and those with Pr, Nd or a noble gas.", "properties": {"work of separation": {"bar": "missed, with an error in a change of 1.18 J/m², against a bar of 0.45 and 1.44 for predicting no change", "least_change_taken_as_resolved": "1.45 J/m²"}, "contact potential": {"bar": "missed, with an error in a change of 0.41 eV, against a bar of 0.30 and 0.82 for predicting no change", "least_change_taken_as_resolved": "0.45 eV"}}}, "warnings": ["Nothing tests how far the two crystals would react in time, or whether this interface could be grown. Other faces, endings or oxygen contents can give very different values."], "caution": "Some of these results are doubtful; see the notes after them.", "substrate": {"formula": "TiSi2", "space_group": "Fddd", "lattice_lengths_A": [4.777, 8.226, 8.508], "face": "(111)", "cells_in_the_ending": 1, "outer_planes_before_relaxing": "Si, Si at 0.9 Å, Ti at 1.3 Å, Ti at 2.2 Å (the cut goes through a plane of Si₂, and leaves it partly filled, with Si)", "on_the_relaxed_bare_face": "each element's outermost atom lies at a depth of 0.0 Å for Si and 1.0 Å for Ti", "bare_work_function_eV": 4.59}, "film": {"formula": "Ir2P", "space_group": "Fm-3m", "lattice_lengths_A": [5.531, 5.531, 5.531], "face": "(100)", "cells_in_the_ending": 1, "outer_planes_before_relaxing": "Ir₂, P at 1.4 Å, Ir₂ at 2.8 Å", "on_the_relaxed_bare_face": "each element's outermost atom lies at a depth of 0.0 Å for Ir and 0.6 Å for P", "note": "The lattice lengths are the unstrained crystal's, and the bare levels the strained film's.", "bare_work_function_eV": 5.39}, "fit": "6 cells of Ir₂P(100) on 4 of TiSi₂(111), with [011] along [2-1-1], in 90.0 Å² and 186 atoms; the film is strained by +1.3% and −3.2% in the plane and +0.5% along its normal", "values": {"work_of_separation_J_per_m2": 5.03, "shortest_distance_across_A": 2.22, "contact_potential_eV": 0.8}, "standard_errors": {}, "definitions": {"work_of_separation_J_per_m2": "The energy to part the interface into two relaxed slabs, with the film still strained.", "shortest_distance_across_A": "The shortest distance between an atom of the substrate and one of the film.", "contact_potential_eV": "The film's work function less the substrate's, on the bare faces that join."}, "search": ["the learned potential PET-MAD, with D3's dispersion, relaxed 32 placings of 2 pairs of endings, and has a work of separation of 5.55 J/m² for this one", "TiSi₂ ends, before relaxing and in one cell of its face, in Si, Si at 0.9 Å, Ti at 1.3 Å, Ti at 2.2 Å (the cut goes through a plane of Si₂, and leaves it partly filled, with Si)", "Ir₂P ends, before relaxing and in one cell of its face, in Ir₂, P at 1.4 Å, Ir₂ at 2.8 Å"], "other_endings": [], "bonding": "shortest distance across 2.22 Å (Ir–Si, the film's atom first); contacts within 1.17 times their covalent radii and 0.7 Å of both atoms' shortest: Ir–Si 28.9 per nm² at 2.22–2.57 Å, Ir–Ti 6.7 per nm² at 2.64–3.02 Å", "structure": {"cell_A": [[5.956, 4.729, 0.0], [-7.114, 9.458, 0.0], [0.0, 0.0, 40.96]], "symbols": "Si Si Ti Ti Si Si Si Si Ti Ti Si Si Si Si Ti Ti Si Si Si Si Ti Ti Si Si Si Si Ti Ti Si Si Si Si Ti Ti Si Si Si Si Ti Ti Si Si Si Si Ti Ti Si Si Si Si Ti Ti Si Si Si Si Ti Ti Si Si Si Si Ti Ti Si Si Si Si Ti Ti Si Si Si Si Ti Ti Si Si Si Si Ti Ti Si Si Si Si Ti Ti Si Si Si Si Ti Ti Si Si P Ir Ir P Ir Ir P Ir Ir P Ir Ir P Ir Ir P Ir Ir P Ir Ir P Ir Ir P Ir Ir P Ir Ir P Ir Ir P Ir Ir P Ir Ir P Ir Ir P Ir Ir P Ir Ir P Ir Ir P Ir Ir P Ir Ir P Ir Ir P Ir Ir P Ir Ir P Ir Ir P Ir Ir P Ir Ir P Ir Ir P Ir Ir P Ir Ir P Ir Ir P Ir Ir", "substrate_atoms": 96, "positions_from_the_learned_potential_A": [[-1.16, 3.97, 6.65], [1.33, 6.76, 7.23], [-2.3, 9.04, 7.58], [-1.12, 6.27, 8.38], [0.12, 8.48, 8.99], [1.29, 5.67, 9.72], [-2.34, 7.9, 9.99], [-1.18, 5.14, 10.96], [0.07, 7.31, 11.27], [-2.32, 9.24, 12.18], [-2.3, 6.72, 12.51], [0.08, 8.63, 13.43], [0.02, 6.13, 13.72], [-2.36, 8.04, 14.64], [-2.34, 5.52, 14.97], [0.02, 7.46, 15.91], [0.05, 4.94, 16.2], [-2.24, 6.84, 17.24], [-1.14, 9.07, 17.56], [0.06, 6.24, 18.34], [1.29, 8.44, 18.89], [-2.23, 5.56, 19.75], [-1.68, 8.04, 20.5], [0.41, 5.18, 20.63], [0.04, 8.7, 6.65], [-3.42, 6.76, 7.23], [-1.1, 13.77, 7.58], [0.08, 11.0, 8.38], [-4.63, 8.48, 8.99], [-3.47, 5.67, 9.72], [-1.14, 12.63, 9.99], [0.02, 9.87, 10.96], [-4.68, 7.31, 11.27], [-1.12, 13.97, 12.18], [-1.1, 11.45, 12.51], [-4.67, 8.63, 13.43], [1.22, 10.86, 13.72], [-1.16, 12.77, 14.64], [-1.14, 10.25, 14.97], [-4.69, 7.41, 15.89], [1.28, 9.6, 16.21], [-1.05, 11.53, 17.15], [-5.98, 9.11, 17.26], [-4.56, 6.19, 18.25], [-3.51, 8.48, 18.78], [-1.37, 10.51, 19.7], [-5.87, 7.84, 19.46], [1.17, 10.46, 20.62], [-4.72, 8.7, 6.65], [-2.22, 11.49, 7.23], [1.26, 4.31, 7.58], [-4.68, 11.0, 8.38], [3.68, 3.76, 8.99], [-2.27, 10.4, 9.72], [1.22, 3.17, 9.99], [-4.74, 9.87, 10.96], [-3.48, 12.04, 11.27], [1.24, 4.51, 12.18], [1.26, 1.99, 12.51], [3.64, 3.9, 13.43], [-3.54, 10.86, 13.72], [1.2, 3.32, 14.64], [-5.89, 10.25, 14.97], [-3.5, 12.14, 15.88], [-3.46, 9.59, 16.18], [1.25, 2.15, 17.06], [2.33, 4.41, 17.23], [-3.55, 10.92, 18.21], [-2.37, 13.15, 18.56], [1.0, 1.0, 19.38], [2.22, 3.17, 19.32], [-4.01, 10.94, 20.61], [3.59, 3.97, 6.65], [0.13, 2.03, 7.23], [2.46, 9.04, 7.58], [3.64, 6.27, 8.38], [-1.08, 3.76, 8.99], [0.09, 0.94, 9.72], [2.42, 7.9, 9.99], [3.57, 5.14, 10.96], [-1.13, 2.58, 11.27], [2.44, 9.24, 12.18], [2.46, 6.72, 12.51], [-1.12, 3.9, 13.43], [4.78, 6.13, 13.72], [2.4, 8.04, 14.64], [2.42, 5.52, 14.97], [-1.17, 2.74, 15.88], [4.82, 4.93, 16.14], [2.43, 6.88, 17.16], [-2.4, 4.34, 17.49], [4.67, 6.23, 18.22], [-0.07, 3.71, 18.6], [2.57, 5.53, 19.46], [3.58, 7.56, 20.37], [-1.36, 13.67, 20.89], [0.83, 7.72, 34.31], [2.32, 8.9, 33.02], [2.02, 6.14, 33.05], [0.53, 4.96, 31.65], [2.02, 6.15, 30.25], [-0.66, 6.54, 30.26], [0.83, 7.72, 28.88], [-0.66, 6.54, 27.49], [2.02, 6.15, 27.5], [0.52, 4.96, 26.11], [2.02, 6.14, 24.74], [2.33, 8.91, 24.73], [0.86, 7.72, 23.39], [-0.69, 6.58, 22.03], [2.02, 6.22, 21.95], [3.2, 4.57, 34.31], [4.69, 5.75, 33.02], [-2.72, 12.45, 33.05], [-4.21, 11.27, 31.65], [-2.72, 12.45, 30.25], [1.71, 3.39, 30.26], [3.2, 4.57, 28.88], [1.71, 3.39, 27.49], [-2.73, 12.45, 27.5], [-4.21, 11.28, 26.11], [-2.74, 12.45, 24.72], [4.69, 5.75, 24.72], [3.14, 4.59, 23.27], [1.74, 3.4, 21.69], [-2.77, 12.36, 21.99], [-1.54, 10.87, 34.31], [-0.05, 12.05, 33.02], [-0.35, 9.3, 33.05], [-1.84, 8.12, 31.65], [-0.35, 9.3, 30.25], [-3.03, 9.69, 30.26], [-1.54, 10.88, 28.88], [-3.03, 9.69, 27.49], [-0.35, 9.3, 27.5], [-1.84, 8.11, 26.12], [-0.34, 9.3, 24.73], [-0.06, 12.05, 24.74], [-1.52, 10.85, 23.37], [-2.94, 9.57, 22.0], [-0.31, 9.27, 21.95], [-2.15, 5.35, 34.31], [-0.65, 6.54, 33.02], [-0.96, 3.78, 33.05], [3.51, 7.33, 31.65], [-0.96, 3.78, 30.25], [2.32, 8.9, 30.26], [-2.15, 5.36, 28.88], [2.32, 8.9, 27.49], [-0.96, 3.78, 27.5], [3.52, 7.32, 26.1], [-0.96, 3.78, 24.69], [-0.66, 6.54, 24.76], [-2.16, 5.36, 23.33], [2.36, 8.91, 21.9], [-0.94, 3.82, 21.9], [0.23, 2.2, 34.31], [1.72, 3.38, 33.02], [-5.7, 10.08, 33.05], [-1.23, 13.63, 31.65], [-5.7, 10.09, 30.25], [4.69, 5.75, 30.26], [0.23, 2.21, 28.88], [4.69, 5.75, 27.49], [-5.7, 10.09, 27.5], [-1.25, 13.64, 26.11], [-5.7, 10.09, 24.77], [1.71, 3.4, 24.69], [0.25, 2.22, 23.32], [4.64, 5.85, 21.93], [-5.67, 10.1, 22.05], [-4.52, 8.51, 34.31], [-3.03, 9.69, 33.02], [-3.33, 6.93, 33.05], [1.14, 10.48, 31.65], [-3.33, 6.93, 30.25], [-0.05, 12.06, 30.26], [-4.52, 8.51, 28.88], [-0.05, 12.06, 27.49], [-3.33, 6.93, 27.5], [1.14, 10.48, 26.12], [-3.34, 6.93, 24.72], [-3.02, 9.68, 24.76], [-4.54, 8.5, 23.4], [-0.05, 12.02, 21.93], [-3.32, 6.94, 21.91]], "relaxed_positions_A": [[-1.16, 3.97, 6.65], [1.33, 6.76, 7.23], [-2.3, 9.04, 7.58], [-1.12, 6.27, 8.38], [0.12, 8.48, 8.99], [1.29, 5.67, 9.72], [-2.34, 7.9, 9.99], [-1.18, 5.14, 10.96], [0.07, 7.31, 11.27], [-2.32, 9.24, 12.18], [-2.3, 6.72, 12.51], [0.08, 8.63, 13.43], [0.02, 6.13, 13.72], [-2.36, 8.04, 14.64], [-2.34, 5.52, 14.97], [0.01, 7.45, 15.92], [0.05, 4.94, 16.25], [-2.27, 6.83, 17.24], [-1.15, 9.06, 17.58], [0.02, 6.24, 18.37], [1.28, 8.42, 18.92], [-2.26, 5.57, 19.76], [-1.71, 8.03, 20.61], [0.32, 5.22, 20.66], [0.04, 8.7, 6.65], [-3.42, 6.76, 7.23], [-1.1, 13.77, 7.58], [0.08, 11.0, 8.38], [-4.63, 8.48, 8.99], [-3.47, 5.67, 9.72], [-1.14, 12.63, 9.99], [0.02, 9.87, 10.96], [-4.68, 7.31, 11.27], [-1.12, 13.97, 12.18], [-1.1, 11.45, 12.51], [-4.67, 8.63, 13.43], [1.22, 10.86, 13.72], [-1.16, 12.77, 14.64], [-1.14, 10.25, 14.97], [-4.7, 7.41, 15.91], [1.25, 9.61, 16.24], [-1.06, 11.55, 17.15], [-5.97, 9.11, 17.31], [-4.61, 6.18, 18.32], [-3.52, 8.46, 18.82], [-1.33, 10.48, 19.74], [-5.85, 7.85, 19.56], [1.16, 10.41, 20.71], [-4.72, 8.7, 6.65], [-2.22, 11.49, 7.23], [1.26, 4.31, 7.58], [-4.68, 11.0, 8.38], [3.68, 3.76, 8.99], [-2.27, 10.4, 9.72], [1.22, 3.17, 9.99], [-4.74, 9.87, 10.96], [-3.48, 12.04, 11.27], [1.24, 4.51, 12.18], [1.26, 1.99, 12.51], [3.64, 3.9, 13.43], [-3.54, 10.86, 13.72], [1.2, 3.32, 14.64], [-5.89, 10.25, 14.97], [-3.5, 12.15, 15.89], [-3.5, 9.61, 16.17], [1.23, 2.16, 17.07], [2.36, 4.42, 17.24], [-3.47, 10.89, 18.24], [-2.34, 13.15, 18.58], [0.97, 1.01, 19.45], [2.34, 3.13, 19.26], [-3.98, 10.87, 20.66], [3.59, 3.97, 6.65], [0.13, 2.03, 7.23], [2.46, 9.04, 7.58], [3.64, 6.27, 8.38], [-1.08, 3.76, 8.99], [0.09, 0.94, 9.72], [2.42, 7.9, 9.99], [3.57, 5.14, 10.96], [-1.13, 2.58, 11.27], [2.44, 9.24, 12.18], [2.46, 6.72, 12.51], [-1.12, 3.9, 13.43], [4.78, 6.13, 13.72], [2.4, 8.04, 14.64], [2.42, 5.52, 14.97], [-1.18, 2.73, 15.9], [4.82, 4.94, 16.17], [2.42, 6.89, 17.18], [-2.38, 4.31, 17.54], [4.67, 6.24, 18.28], [-0.03, 3.7, 18.69], [2.53, 5.51, 19.5], [3.57, 7.52, 20.51], [-1.41, 13.65, 20.96], [0.82, 7.7, 34.44], [2.31, 8.88, 33.15], [2.0, 6.12, 33.18], [0.52, 4.94, 31.78], [2.0, 6.12, 30.38], [-0.67, 6.52, 30.39], [0.82, 7.7, 29.02], [-0.67, 6.52, 27.62], [2.0, 6.12, 27.63], [0.52, 4.93, 26.23], [2.0, 6.11, 24.85], [2.32, 8.88, 24.85], [0.85, 7.69, 23.48], [-0.71, 6.56, 22.15], [1.99, 6.15, 22.01], [3.19, 4.54, 34.44], [4.68, 5.73, 33.15], [-2.74, 12.43, 33.18], [-4.23, 11.25, 31.78], [-2.74, 12.43, 30.38], [1.7, 3.36, 30.39], [3.19, 4.55, 29.02], [1.7, 3.36, 27.62], [-2.74, 12.43, 27.63], [-4.23, 11.25, 26.24], [-2.75, 12.43, 24.86], [4.67, 5.72, 24.83], [3.12, 4.58, 23.38], [1.68, 3.35, 21.48], [-2.84, 12.37, 22.12], [-1.55, 10.85, 34.44], [-0.06, 12.03, 33.15], [-0.37, 9.27, 33.18], [-1.86, 8.09, 31.78], [-0.37, 9.28, 30.38], [-3.04, 9.67, 30.39], [-1.55, 10.85, 29.02], [-3.04, 9.67, 27.62], [-0.37, 9.28, 27.63], [-1.86, 8.09, 26.24], [-0.35, 9.28, 24.85], [-0.08, 12.04, 24.85], [-1.55, 10.83, 23.48], [-2.96, 9.55, 22.12], [-0.32, 9.25, 22.05], [-2.16, 5.33, 34.44], [-0.67, 6.51, 33.15], [-0.97, 3.76, 33.18], [3.49, 7.31, 31.78], [-0.97, 3.76, 30.38], [2.31, 8.88, 30.39], [-2.16, 5.34, 29.02], [2.31, 8.88, 27.62], [-0.98, 3.76, 27.63], [3.5, 7.3, 26.23], [-0.97, 3.76, 24.83], [-0.67, 6.52, 24.89], [-2.17, 5.33, 23.45], [2.35, 8.87, 22.02], [-0.93, 3.79, 22.02], [0.21, 2.18, 34.44], [1.7, 3.36, 33.15], [-5.72, 10.06, 33.18], [-1.25, 13.61, 31.78], [-5.72, 10.06, 30.38], [4.68, 5.73, 30.39], [0.21, 2.18, 29.02], [4.68, 5.73, 27.62], [-5.72, 10.06, 27.63], [-1.26, 13.61, 26.24], [-5.72, 10.07, 24.89], [1.7, 3.37, 24.74], [0.21, 2.19, 23.42], [4.62, 5.84, 22.05], [-5.7, 10.1, 22.12], [-4.53, 8.48, 34.44], [-3.04, 9.67, 33.15], [-3.34, 6.91, 33.18], [1.12, 10.46, 31.78], [-3.35, 6.91, 30.38], [-0.06, 12.03, 30.39], [-4.53, 8.49, 29.02], [-0.07, 12.03, 27.62], [-3.35, 6.91, 27.63], [1.12, 10.46, 26.24], [-3.35, 6.9, 24.83], [-3.04, 9.66, 24.87], [-4.56, 8.49, 23.49], [-0.08, 12.01, 22.02], [-3.34, 6.92, 22.0]], "largest_force_eV_per_A": 0.041}, "notes_on_the_results": {"warnings": ["The joined cell has rearranged, moving an atom of Si in TiSi₂ by 1.2 Å, and another search could end elsewhere."]}, "run_times": ["structure search with the learned potential PET-MAD and D3 (186 atoms): 369 s on 16 vCPUs (AMD EPYC).", "r²SCAN+rVV10 relaxation of a slab in our DFT code, 3 runs (90 to 186 atoms): 106 to 572 s each on 16 vCPUs (AMD EPYC, Intel Xeon).", "r²SCAN+rVV10 single point of a slab in our DFT code (186 atoms): 327 s on 60 vCPUs (Intel Xeon).", "r²SCAN+rVV10 single point of a slab in our DFT code, 2 runs (90 to 96 atoms): 79 to 349 s each on 16 vCPUs (AMD EPYC, Intel Xeon)."]}